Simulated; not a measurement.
{"formula": "Th3Ni5", "space_group": "P-62m", "property": "relaxed structure and formation energy", "method": {"name": "r²SCAN", "program": "our DFT code", "known_error": "On alloys and other crystals with few anions or none in our tests, it missed measured formation enthalpies by 0.05 eV per atom and volumes by 1.5% on average. Its competing phases and elements may have used any of our builds. Put on one zero, their energies agreed within 0.13 meV per atom in nine of ten, but about one magnetic run in fifty ended in another state."}, "notes": ["A learned potential took the relaxation's first steps, and DFT finished it. No distortion of lower symmetry was looked for, except any that an order of spins or orbitals brings, so the crystal may be unstable against one.", "The values with spin–orbit coupling rest on a further run, with no atom moved. All the others leave it out. In our tests on ThN and ThTe, the coupling raised the formation energy by 0.01 eV per atom in our DFT code, but by 0.06 and 0.03 in VASP.", "The hull is built from a list of measured and predicted phases of these elements, in the same method. Most of those were relaxed by a learned potential and then loosely by DFT, which in a few left the potential's cell as it was.", "In our tests the cohesive energies of 22 transition metals missed by 0.4 eV per atom on average, and a compound carries its elements' errors in proportion.", "In our tests the cohesive energies of Th to Cm missed by up to 1 eV per atom.", "The states at the Fermi level are averaged over about 0.1 eV.", "A label such as Ni1 counts that element's sites, in the structure's order.", "The formation energy is relative to fcc Th and ferromagnetic fcc Ni.", "Our list of phases has no other structure of this formula, so none was compared.", "Thorium has no stable isotope, so this crystal is radioactive."], "structure": {"cell": {"a": 6.658, "c": 3.819}, "sites": [["Th", "3f", 0.3512, 0, 0], ["Ni", "2d", "1/3", "2/3", 0.5], ["Ni", "3g", 0.7721, 0, 0.5]], "relaxed_in": "r²SCAN", "before_relaxation": {"source": "a guess, made by putting other elements into another crystal's structure, and relaxing or resizing it with learned potentials", "space_group": "P-62m", "cell": {"a": 6.608, "c": 3.874}, "sites": [["Th", "3f", 0.3503, 0, 0], ["Ni", "2d", "1/3", "2/3", 0.5], ["Ni", "3g", 0.7749, 0, 0.5]]}}, "values": {"formation_energy_eV_per_atom": -0.405, "energy_above_hull_meV_per_atom": 1, "cohesive_energy_eV_per_atom": 5.54, "band_gap_eV": 0.0, "states_at_fermi_level_per_eV_per_atom": 0.57, "unenhanced_sommerfeld_coefficient_mJ_per_K2_per_mol_of_atoms": 1.34, "density_g_per_cm3": 11.21, "volume_Å3_per_atom": 18.33, "magnetic_order": "none", "formation_energy_with_spin_orbit_eV_per_atom": -0.432, "band_gap_with_spin_orbit_eV": 0.0, "states_at_fermi_level_with_spin_orbit_per_eV_per_atom": 0.52, "dimensions_of_bonding": 3, "is_polar": false, "nearest_neighbours_Å": {"Ni–Ni": 2.63, "Th–Ni": 2.81}, "neighbours": {"Th": "10 Ni (4 at 2.81, 4 at 2.88 and 2 at 3.39 Å) and 6 Th (4 at 3.75 and 2 at 3.82 Å)", "Ni1": "3 Ni at 2.64 Å and 6 Th at 2.88 Å", "Ni2": "4 Ni (2 at 2.63 and 2 at 2.64 Å) and 6 Th (4 at 2.81 and 2 at 3.39 Å)"}, "lowest_mixture_of_other_formulas": [{"formula": "ThNi2", "space_group": "I4/mmm", "share_of_atoms": 0.562, "formation_energy_eV_per_atom": -0.403, "structure_is_by_analogy": true}, {"formula": "Th3Ni4", "space_group": "Immm", "share_of_atoms": 0.438, "formation_energy_eV_per_atom": -0.409, "structure_is_from": "our own calculations"}], "energy_above_that_mixture_meV_per_atom": 1}, "notes_on_the_results": {"notes": ["The ThNi₂ in the mixture lies 36 meV per atom below a measured form, which is in space group P6/mmm (COD 1538951).", "The relaxed crystal is itself among the listed phases, one built by analogy with a form of Th₃Pt₅.", "No lower state came from starting with parallel spins."]}, "run_times": {"relaxation_and_ground_state": ["The learned potential PET-OMat, first guess at the structure, which DFT may not use (8 atoms): 25 s on 4 vCPUs (AMD EPYC).", "Our DFT code, r²SCAN single point, 5 runs (8 atoms): from 12 s (243 k-points, light settings) to 27 s (832 k-points) on 4 vCPUs (Intel Xeon), summing to 92 s.", "Our DFT code, r²SCAN relaxation (8 atoms, 360 k-points, 5 steps): 29 s on 4 vCPUs (Intel Xeon).", "Our DFT code, r²SCAN single point with band energies (8 atoms, 360 k-points, bands at 144 k-points): 42 s on 4 vCPUs (Intel Xeon).", "Our DFT code, r²SCAN single point with density of states (8 atoms, 200 k-points, 1,600-point k-mesh for the density of states): 30 s on 4 vCPUs (Intel Xeon).", "Our DFT code, r²SCAN+SOC single point with density of states (8 atoms, 200 k-points, 1,600-point k-mesh for the density of states): 28 s on 16 vCPUs (Intel Xeon).", "Together these used 22 vCPU-minutes."]}}